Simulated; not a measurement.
{"formula": "TaFe4In", "space_group": "F-43m", "property": "magnetic ground state among collinear orders", "method": {"name": "r²SCAN", "program": "dft", "known_error": "On metals of V to Ni other than oxides and halides in our tests, it told rightly whether a magnet has a net moment or is an antiferromagnet in 82 of 96, made strong magnets' net moments 14% too large on average, and gave moments to 13 of 22 that have no magnetic order. Its competing phases and elements may have used any of our builds. Put on one zero, their energies agreed within 0.13 meV per atom in nine of ten, but about one magnetic run in fifty ended in another state."}, "notes": ["The moments are spins alone, and a site's is that within a sphere whose radius is about 0.4 of its atom's shortest bond.", "The values with spin–orbit coupling rest on a further run, with no atom moved and the spins started along c. All the others leave it out.", "The polarisation is averaged over about 0.1 eV.", "Moments that are too large can reverse the polarisation's sign, as they do in iron.", "r²SCAN puts the magnetic metals Cr, Fe and Co too low in energy beside many of their compounds, so one that has been made can seem unstable, most of all where that element is among its competing phases.", "In our tests r²SCAN made most magnetic metals' net moments too large, a few by over half. A weak moment can be several times too large, and even a large one may not be real.", "The magnetic orders were compared without spin–orbit coupling, which is strong on Ta, and can change which is lowest."], "caution": "Some of these results are doubtful; see the notes after them.", "structure": {"cell": {"a": 6.918}, "sites": [["Ta", "4a", 0, 0, 0], ["Fe", "16e", 0.6253, 0.6253, 0.6253], ["In", "4c", 0.25, 0.25, 0.25]], "relaxed_in": "r²SCAN", "starting_structure": "a calculated one from the Alexandria database"}, "values": {"magnetic_order": "ferrimagnetic", "kind_of_order_is_decided_in_this_method": true, "net_moment_μB_per_formula_unit": 8.03, "magnetisation_T": 1.13, "site_moments_μB": {"Ta": -0.88, "Fe": 2.45, "In": -0.07}, "spin_polarisation_at_fermi_level_percent": 13, "with_spin_orbit": {"sizes_of_spin_moments_μB": {"Ta": 0.84, "Fe": 2.45}, "net_spin_moment_μB_per_formula_unit": 8.08}, "without_it_on_the_same_k_points": {"sizes_of_spin_moments_μB": {"Ta": 0.86, "Fe": 2.45}, "net_spin_moment_μB_per_formula_unit": 8.06}, "list_of_orders": [{"order": "the ground state's order (spins opposed in none of the Fe–Fe pairs at 2.45 Å and all of the Fe–Ta pairs at 2.87 Å)", "energy_meV_per_magnetic_atom": 0}, {"order": "spins opposed in 1/4 of the Fe–Fe pairs at 2.45 Å and 3/4 of the Fe–Ta pairs at 2.87 Å (0.4 μB on Ta)", "energy_meV_per_magnetic_atom": 112}, {"order": "spins opposed in 1/4 of the Fe–Fe pairs at 2.45 Å (no moment on Ta)", "energy_meV_per_magnetic_atom": 134}]}, "ground_state": {"method": "r²SCAN", "program": "dft", "energy_above_hull_meV_per_atom": 36}, "notes_on_the_results": {"notes": ["By their coarse meshes of k-points, the list's energies can be several meV off.", "This is the lowest state found from 12 collinear starts. The list's distances and energies, per Fe, are from rougher runs with fewer k-points, on the structure relaxed from parallel spins. Some spins of a parallel start turned over by themselves, so there is no relaxed parallel state to compare with. The list leaves out further states, from +170 up."]}}